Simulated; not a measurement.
{"formula": "Ba7Ge6", "space_group": "Pnma", "property": "band gap", "method": {"name": "HSE06, without phonons or spin–orbit coupling", "program": "dft", "known_error": "In our tests HSE06 closed several narrow gaps, of up to 0.3 eV, and an optical one of 0.75 eV. A zero can also be false where the real crystal has a lower symmetry."}, "structure": {"cell": {"a": 8.187, "b": 24.761, "c": 9.043}, "sites": [["Ba", "4c", 0.215, 0.25, 0.0329], ["Ba", "8d", 0.0412, 0.1619, 0.6822], ["Ba", "8d", 0.1142, 0.6411, 0.8134], ["Ba", "8d", 0.1569, 0.5186, 0.1775], ["Ge", "4c", 0.1175, 0.25, 0.388], ["Ge", "4c", 0.3353, 0.25, 0.5828], ["Ge", "8d", 0.0064, 0.55, 0.5339], ["Ge", "8d", 0.216, 0.0951, 0.9759]], "relaxed_in": "r²SCAN", "starting_structure": "a calculated one from the Materials Project"}, "values": {"band_gap_eV": 0.0}, "ground_state": {"method": "r²SCAN", "program": "dft", "energy_above_hull_meV_per_atom": 10, "band_gap_eV": 0.0, "magnetic_order": "none"}, "run_times": {"this_property": ["HSE06 single point with band energies (52 atoms, 4 k-points, bands at 3 k-points): 1.7 min on 32 vCPUs (AMD EPYC)."]}}